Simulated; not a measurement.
{"formula": "Cs2BaMnBr6", "space_group": "Fm-3m", "property": "refractive index and optical absorption", "method": {"name": "r²SCAN+U+rVV10 by independent particles, moved to HSE06's gap, without excitons, local fields, phonons or spin–orbit coupling", "program": "dft", "known_error": "We have no test on magnets, and in our tests on 54 other crystals with direct gaps over 1.2 eV, it missed the refractive index measured below the gap by 3% on average."}, "notes": ["In a magnet one shift for all transitions is crude, and those within an ion's own shell, which colour many such crystals, are missing.", "The onsets share the error of HSE06's gap. We have no test on such salts of divalent manganese, and in our tests on ten ionic halides without moments, to which it gave 4 to 6 eV, HSE06 was 1.1 to 2.6 eV narrower than the measured band gap.", "The remaining notes are on the crystal's structure and ground state.", "In our tests on five chlorides and bromides, the gap in r²SCAN with a U was up to 1.5 eV too narrow.", "r²SCAN+U+rVV10 can choose the wrong magnetic order, or give one to a crystal that really has none."], "caution": "Some of these results are doubtful; see the notes after them.", "values": {"refractive_index_at_long_wavelengths": 1.76, "electronic_permittivity": 3.09, "refractive_index_at_589_nm": 1.79, "abbe_number": 32, "onset_of_direct_absorption_at_1_per_μm_eV": 5.08, "onset_above_band_gap_eV": 0.05, "onset_of_direct_absorption_at_10_per_μm_eV": 5.69, "direct_absorption_at_589_nm_per_μm": 0, "efficiency_of_an_ideal_solar_cell_0.5_μm_thick_by_direct_absorption_percent": 0.0}, "structure": {"cell": {"a": 11.52}, "sites": [["Cs", "8c", 0.25, 0.25, 0.25], ["Ba", "4a", 0, 0, 0], ["Mn", "4b", 0.5, 0.5, 0.5], ["Br", "24e", 0.2686, 0, 0]], "relaxed_in": "r²SCAN+U+rVV10 (U = 1.7 eV on Mn)", "starting_structure": "a calculated one from the Alexandria database"}, "ground_state": {"method": "r²SCAN+U+rVV10", "program": "dft", "energy_above_hull_meV_per_atom": 68, "magnetic_order": "antiferromagnetic"}, "notes_on_the_results": {"notes": ["Every transition is moved up by 0.59 eV, which makes the least direct gap 5.05 eV, as in HSE06. The band gap in HSE06 is 5.03 eV, and without phonons nothing is absorbed between the two.", "The transition across r²SCAN+U+rVV10's least direct gap is forbidden or nearly so: its Kane energy 2|p|²/m is under 0.01 eV. The first transition at that point whose mean Kane energy is 1 eV or more lies 0.67 eV higher.", "Some polarisation reaches 1 per μm at 5.07 eV, and each has done so by 5.25 eV. But they don't all reach it at once until 5.59 eV.", "Up to 12 eV, the mean ε₂, smoothed by 0.1 eV, has peaks of 2.9 at 6.2 eV, 4.2 at 7.2 eV, 5.2 at 7.9 eV and 3.2 at 9.5 eV.", "The order of its spins splits polarisations that the given structure makes alike, so the spread of the onsets is unsure, and the birefringence may owe something to that order.", "The remaining notes are on the crystal's structure and ground state.", "The spins lie 8.1 Å or more apart and hardly couple, so they would be paramagnetic at all but the lowest temperatures."]}, "run_times": {"this_property": ["HSE06 single point with band energies (20 atoms, 16 k-points, bands at 2 k-points, spin-polarised): 90 s on 16 vCPUs (Intel Xeon).", "r²SCAN+U+rVV10 single point with independent-particle optics (20 atoms, 64 k-points, 233 bands, k·p interpolation between the k-points, spin-polarised): 91 s on 16 vCPUs (Intel Xeon).", "r²SCAN+U+rVV10 single point with independent-particle optics (20 atoms, 64 k-points, 1 k-point for the optics, 79 empty bands, spin-polarised): 55 s on 16 vCPUs (Intel Xeon).", "Together these used 63 vCPU-minutes."]}}